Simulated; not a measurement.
{"formula": "Ba2Cu6GaSi", "space_group": "R-3m", "property": "relaxed structure and formation energy", "method": {"name": "r²SCAN", "program": "dft", "known_error": "On alloys and other crystals with few anions or none in our tests, it missed measured formation enthalpies by 0.05 eV per atom and volumes by 1.5% on average. Its competing phases and elements may have used any of our builds. Put on one zero, their energies agreed within 0.13 meV per atom in nine of ten, but about one magnetic run in fifty ended in another state."}, "notes": ["A learned potential took the relaxation's first steps, and DFT finished it. No distortion of lower symmetry was looked for, except any that an order of spins or orbitals brings, so the crystal may be unstable against one.", "The hull is built from a list of measured and predicted phases of these elements, in the same method. Most of those were relaxed by a learned potential and then loosely by DFT, which in a few left the potential's cell as it was.", "In our tests the cohesive energies of 22 transition metals missed by 0.4 eV per atom on average, and a compound carries its elements' errors in proportion.", "The states at the Fermi level are averaged over about 0.1 eV.", "The formation energy is relative to bcc Ba, fcc Cu, α-Ga and diamond Si.", "Our list of phases has no other structure of this formula, so none was compared."], "values": {"formation_energy_eV_per_atom": -0.163, "energy_above_hull_meV_per_atom": 57, "cohesive_energy_eV_per_atom": 3.66, "band_gap_eV": 0.0, "states_at_fermi_level_per_eV_per_atom": 0.45, "unenhanced_sommerfeld_coefficient_mJ_per_K2_per_mol_of_atoms": 1.06, "density_g_per_cm3": 6.46, "volume_Å3_per_atom": 19.37, "magnetic_order": "none", "dimensions_of_bonding": 3, "is_polar": false, "nearest_neighbours_Å": {"Cu–Si": 2.32, "Cu–Ga": 2.52, "Ba–Cu": 3.26}, "neighbours": {"Ba": "12 Cu (3 at 3.26, 6 at 3.45 and 3 at 3.52 Å), 1 Si at 3.52 Å, 3 Ga at 3.69 Å and 3 Ba at 3.87 Å [3 more Si at 4.22 Å]", "Cu": "1 Si at 2.32 Å, 4 Cu (2 at 2.48 and 2 at 2.67 Å), 1 Ga at 2.52 Å and 4 Ba (1 at 3.26, 2 at 3.45 and 1 at 3.52 Å)", "Ga": "6 Cu at 2.52 Å and 6 Ba at 3.69 Å [icosahedron]", "Si": "6 Cu at 2.32 Å and 2 Ba at 3.52 Å [6 more Ba at 4.22 Å]"}, "lowest_mixture_of_other_formulas": [{"formula": "BaCu2Si", "space_group": "P6_3/mmc", "share_of_atoms": 0.4, "formation_energy_eV_per_atom": -0.295, "structure_is_from": "Alexandria"}, {"formula": "BaCuGa", "space_group": "P2_13", "share_of_atoms": 0.3, "formation_energy_eV_per_atom": -0.341, "structure_is_from": "Alexandria"}, {"formula": "Cu", "share_of_atoms": 0.3}], "energy_above_that_mixture_meV_per_atom": 57}, "structure": {"cell": {"a": 6.276, "c": 17.039}, "sites": [["Ba", "6c", 0, 0, 0.2932], ["Cu", "18h", 0.1319, 0.8681, 0.1216], ["Ga", "3a", 0, 0, 0], ["Si", "3b", 0, 0, 0.5]], "relaxed_in": "r²SCAN", "before_relaxation": {"source": "a calculated one from the Alexandria database", "space_group": "R-3m", "cell": {"a": 6.346, "c": 17.205}, "sites": [["Ba", "6c", 0, 0, 0.2934], ["Cu", "18h", 0.1323, 0.8677, 0.1216], ["Ga", "3a", 0, 0, 0], ["Si", "3b", 0, 0, 0.5]]}}, "notes_on_the_results": {"notes": ["No lower state came from starting with parallel spins."]}, "run_times": {"relaxation_and_ground_state": ["The learned potential PET-MAD, first guess at the structure, which DFT may not use (10 atoms): 13 s on 4 vCPUs (AMD EPYC).", "r²SCAN single point, 5 runs (10 atoms): from 8 s (196 k-points, light settings) to 23 s (196 k-points, spin-polarised, light settings) on 4 vCPUs (AMD EPYC), summing to 78 s.", "r²SCAN relaxation (10 atoms, 6×6×6 k-mesh, 5 steps): 5 s on 16 vCPUs (AMD EPYC).", "r²SCAN single point with band energies (10 atoms, 245 k-points, bands at 162 k-points): 15 s on 16 vCPUs (AMD EPYC).", "Together these used 11 vCPU-minutes."]}}